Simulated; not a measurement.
{"formula": "K2MnF6", "space_group": "Fm-3m", "property": "surface energy and band edges", "of": {"face": "(3 3 1)", "termination": "half a plane of F, with half a plane of KF at 0.81 Å, half a plane of Mn at 1.25 Å, half a plane of KF at 1.69 Å, 2 F at 1.86 Å, half a plane of F at 2.49 Å and KF at 2.67 Å beneath it as cut"}, "method": {"name": "r²SCAN+U (U = 1.7 eV on Mn) on a slab, with HSE06 for the band edges that are marked so", "program": "dft", "known_error": "Magnets with a gap are untested, and on ten faces of other crystals ionisation energies were on average 0.8 eV too low in r²SCAN and 0.4 eV off in HSE06, and up to 1.7 and 1.1 too low. No slab in those tests had a U."}, "notes": ["The slab was started in the crystal's magnetic order, and no other was tried at the face.", "The band edges are the crystal's own, and leave out the face's states in the gap.", "The moments are sizes, for each element's outermost atoms, however deep those lie. Each is within a sphere whose radius is about 0.4 of its atom's shortest bond, so a change in that bond at the face changes the value by that alone.", "The cut isn't flat, but goes round some atoms.", "The cut breaks 25.0 K–F (2.88 Å) bonds per nm², for the two new faces together.", "With a U, the d or f electrons at a face may have several states, and no other was sought.", "The slab is bare and stoichiometric. A learned potential (PET-OMat) chose its cut and starting positions, from which r²SCAN+U relaxed it, with its middle held. A reconstruction may have been missed.", "The remaining notes are on the crystal's structure and ground state.", "In our tests on five chlorides and bromides, the gap in r²SCAN with a U was up to 1.5 eV too narrow. We have tested no fluoride, whose gap may be several eV too narrow.", "r²SCAN+U can choose the wrong magnetic order, or give one to a crystal that really has none."], "caution": "The crystal's structure or ground state is in some doubt; see the notes after the results.", "values": {"surface_energy_J_per_m2": 0.19, "ionisation_energy_eV": 8.9, "electron_affinity_eV": 4.77, "ionisation_energy_hse06_eV": 10.14, "electron_affinity_hse06_eV": 4.37, "gap_at_face_eV": 3.6, "filled_surface_states_above_valence_top_eV": 0.53, "tensile_surface_stress_averaged_over_directions_N_per_m": 0.1, "outer_atoms_move_out_from_slab_middle_A": {"F": -0.08}, "moment_within_spheres_of_topmost_atoms_μB": {"Mn": 2.48}, "their_moment_within_spheres_in_the_crystal_μB": {"Mn": 2.5}}, "structure": {"cell": {"a": 8.123}, "sites": [["K", "8c", 0.25, 0.25, 0.25], ["Mn", "4a", 0, 0, 0], ["F", "24e", 0.2228, 0, 0]], "relaxed_in": "r²SCAN+U (U = 1.7 eV on Mn)", "starting_structure": "a calculated one from the Materials Project", "slab": {"atoms": 162, "thickness_A": 16.8, "surface_cell": {"a": 5.74, "b": 25.04, "gamma": 90.0}}}, "ground_state": {"method": "r²SCAN+U", "program": "dft", "energy_above_hull_meV_per_atom": 5, "magnetic_order": "antiferromagnetic", "kind_of_order_is_decided_in_this_method": false}, "notes_on_the_results": {"notes": ["The remaining notes are on the crystal's structure and ground state.", "The crystal lies 5 meV per atom above another structure of this formula, one built by analogy with a form of K₂TcF₆, in space group P-3m1.", "The magnetic order is undecided, since the lowest states are too close to rank with confidence.", "The gap depends on the order: in r²SCAN+U and on the same k-points, another state, with a net moment of 3.0 μB per formula unit, has a gap that is 0.08 eV narrower."]}, "run_times": {"this_property": ["The learned potential PET-OMat, first guess at the structure, which DFT may not use (18 atoms): 9 s on 4 vCPUs (AMD EPYC).", "The learned potential PET-OMat, screening and relaxations of candidate slabs, 5 runs: from 7 s (at most 96 atoms) to 4.7 min (at most 96 atoms, 6 faces) on 16 vCPUs, summing to 13 min.", "r²SCAN+U relaxation in a fixed cell, 6 runs (spin-polarised, cell with vacuum): from 28 s (36 atoms, 6 k-points, 4 steps) to 5.2 min (162 atoms, 3 k-points, 5 steps) on 16 vCPUs (AMD EPYC), summing to 11 min.", "r²SCAN+U single point, 8 runs (spin-polarised, cell with vacuum): from 13 s (54 atoms, 6 k-points) to 3.7 min (162 atoms, 4 k-points) on 16 vCPUs (AMD EPYC), summing to 10 min.", "r²SCAN+U single point, 4 runs (spin-polarised): from 14 s (18 atoms, 60 k-points) to 50 s (36 atoms, 6 k-points, cell with vacuum) on 4 vCPUs (AMD EPYC), summing to 1.7 min.", "r²SCAN+U single point with band energies, 3 runs (spin-polarised, cell with vacuum): from 71 s (54 atoms, 12 k-points, bands at 22 k-points) to 12 min (162 atoms, 4 k-points, bands at 13 k-points) on 16 vCPUs, summing to 15 min.", "r²SCAN+U single point with band energies (18 atoms, 32 k-points, bands at 1 k-point, spin-polarised): 12 s on 4 vCPUs (AMD EPYC).", "HSE06 single point with band energies (18 atoms, 32 k-points, bands at 1 k-point, spin-polarised): 28 s on 16 vCPUs (AMD EPYC).", "HSE06 single point, 3 runs (spin-polarised, cell with vacuum): from 86 s (36 atoms, 6 k-points) to 15 min (108 atoms, 3 k-points) on 16 vCPUs (AMD EPYC), summing to 20 min.", "Together these used 19 vCPU-hours.", "These runs were for 3 cuts of its faces together."]}}